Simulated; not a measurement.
{"material": "amorphous As₂₉In₁₇Se₅₄", "nominal_atomic_percent": {"As": 29.0, "In": 17.0, "Se": 54.0}, "how_its_cells_were_made": "A learned potential (a NEP) cooled 6 melts of about 100 atoms (starting temperature 1200 K) at 0.7 K/ps, under 0.3 GPa, and another, PET-MAD, annealed them. VASP, in r²SCAN+rVV10 without spin, then relaxed each glass's atoms and volume at 0 K. The melts were cooled under a load, which was chosen to bring six trial glasses near their measured densities. So fast a quench leaves more disorder than a real glass has, and the composition may really crystallise or unmix.", "cell": "Number 3 of 6. One cell's values scatter about the glass's.", "atoms_in_the_cell": {"As": 29, "In": 17, "Se": 54}, "structure": {"method": "A learned potential's quench, last relaxed in r²SCAN+rVV10 by our DFT code.", "cubic_cell_side_angstrom": 14.165, "positions_angstrom": {"As": [[6.03, 3.48, 5.45], [3.28, 8.99, 5.55], [7.92, 8.09, 7.11], [11.57, 5.58, 5.47], [0.95, 2.41, 2.51], [3.93, 2.68, 12.29], [7.79, 8.14, 9.64], [13.61, 5.32, 12.49], [12.21, 2.07, 4.53], [2.6, 13.21, 1.51], [4.89, 13.99, 8.23], [5.55, 11.04, 1.56], [12.27, 12.2, 13.96], [11.73, 3.73, 1.45], [9.67, 13.98, 13.51], [6.41, 10.12, 6.98], [6.02, 6.75, 6.23], [8.19, 2.22, 5.88], [8.8, 12.61, 11.55], [10.45, 6.87, 2.27], [7.13, 5.46, 4.39], [12.9, 6.04, 10.21], [10.24, 3.06, 3.42], [4.24, 4.58, 9.18], [7.99, 1.59, 12.87], [12.69, 3.59, 6.45], [12.69, 13.58, 11.81], [13.35, 5.17, 2.82], [12.87, 7.47, 1.92]], "In": [[13.41, 13.17, 6.46], [5.76, 3.82, 1.27], [9.73, 13.24, 4.61], [1.77, 11.76, 12.29], [6.87, 7.4, 1.23], [12.95, 8.84, 12.72], [0.46, 7.3, 6.71], [6.86, 0.4, 2.72], [9.56, 4.19, 8.92], [9.54, 11.15, 8.5], [11.64, 9.79, 5.06], [1.57, 1.54, 6.42], [2.67, 10.85, 8.73], [6.23, 5.83, 12.34], [1.73, 1.01, 10.15], [1.99, 7.7, 10.76], [9.0, 10.23, 2.54]], "Se": [[0.79, 3.96, 5.76], [11.63, 6.57, 13.1], [6.14, 1.27, 0.21], [5.79, 8.26, 13.27], [7.27, 14.11, 5.4], [8.5, 6.0, 10.65], [6.53, 9.54, 3.24], [9.73, 8.06, 4.21], [3.86, 13.77, 10.43], [5.7, 3.31, 10.69], [2.11, 3.48, 10.94], [10.03, 8.95, 9.77], [3.81, 12.71, 13.7], [1.23, 9.87, 6.56], [11.95, 3.86, 10.01], [0.68, 0.21, 12.51], [13.69, 8.6, 3.86], [5.14, 2.35, 3.41], [8.13, 2.0, 8.27], [13.17, 1.86, 1.1], [3.45, 12.58, 6.99], [7.19, 0.21, 11.1], [12.5, 10.96, 7.27], [6.87, 11.23, 9.04], [0.88, 13.92, 4.66], [0.23, 11.51, 10.05], [11.17, 11.63, 3.02], [1.02, 7.1, 13.11], [0.95, 5.93, 9.02], [9.57, 0.93, 2.45], [9.47, 5.02, 6.45], [11.32, 1.26, 12.53], [1.21, 4.65, 1.65], [2.59, 6.71, 5.38], [3.39, 9.94, 11.09], [14.03, 0.85, 8.38], [9.15, 10.96, 5.93], [0.09, 10.76, 14.14], [13.73, 9.23, 10.16], [5.29, 6.04, 2.88], [10.36, 13.21, 9.84], [4.38, 8.86, 7.72], [3.97, 4.67, 13.66], [4.5, 12.7, 3.04], [2.66, 1.43, 1.07], [9.37, 8.36, 0.68], [3.94, 1.92, 7.4], [11.19, 0.57, 6.18], [10.9, 10.63, 12.89], [4.47, 6.64, 10.36], [7.64, 12.26, 1.21], [7.86, 4.94, 0.2], [6.37, 4.95, 7.8], [12.06, 7.25, 7.12]]}}, "density": {"method": "The volume that VASP's r²SCAN+rVV10 gave after the learned potential's quench.", "known_error": "It was about 4% under the measured density in 32 chalcogenide glasses and films.", "g_per_cm3": 4.9}, "thermal_conductivity": {"method": "Calculated by the harmonic theory of Allen and Feldman, in r²SCAN+rVV10 without spin, by our plane-wave PAW DFT code. That relaxed the cell's atoms again at its volume, to 0.003 eV/Å, and found its force constants by perturbation theory, at 300 eV and Γ. They were interpolated to 4×4×4 wavevectors. The long-ranged forces of the Born charges are left out in this cell, where the filled and empty levels at that k-point, which may be a defect's, lie within 0.5 eV, and the levels there are smeared by 0.05 eV. A mode's diffusivity sums its couplings to the others by the heat flux, and we gave that sum's delta function a Gaussian's standard deviation of 0.4 meV, which is four spacings of the lower half of the modes. The modes have Bose–Einstein statistics, and the structure is frozen at every temperature. Anharmonicity, the long free paths of sound waves, any electrons' heat and a film's interfaces are left out.", "known_error": "It usually reads low, and it failed its check on changes. For about 35 chalcogenide glasses and films at room temperature, it gave a median of about 0.75 of the measured value, and 0.6 to 1.15 for eight in ten. Most bulk selenides read about 0.7, as did Ge₂Sb₂Te₅, the best-measured film, while one laboratory's films and two Te-rich glasses mostly read high. It followed the changes among bulk Ge–Ga–Se glasses, but among like tellurides it did worse than assuming none. Other temperatures are unchecked, and many such glasses soften or crystallise below 600 K.", "at_300_k_w_per_m_k": 0.17, "along_x_y_and_z_at_300_k_w_per_m_k": [0.164, 0.189, 0.157], "by_temperature_w_per_m_k": {"100 K": 0.152, "150 K": 0.163, "200 K": 0.167, "250 K": 0.169, "300 K": 0.17, "400 K": 0.171, "500 K": 0.172, "600 K": 0.172}}, "run_times": ["r²SCAN+rVV10 relaxation, perturbation theory and Allen–Feldman sums in our DFT code (100 atoms): 933 s on 16 vCPUs (AMD EPYC)."]}